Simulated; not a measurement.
{"formula": "Na2PtF6", "space_group": "P321", "property": "large polarons", "method": {"name": "r²SCAN, by Fröhlich's model and Feynman's solution of it, from the band masses, the Born charges and the vibrations at Γ", "program": "dft", "known_error": "In our tests on six simple semiconductors and halides, the electrons' coupling lay within 20% of the value that follows from measurements in five (listed by Devreese, arXiv:cond-mat/0004497) and was half of it in CuCl (whose measured phonon we took from memory), and holes, edges of d or f bands and compounds of Pb, Bi or Po weren't tested."}, "notes": ["Spin–orbit coupling is left out. Where an edge is made of the levels of Pt, other than s levels, it can change that carrier's mass severalfold, and the other values change with the mass.", "Masses are in electron masses, at the polar phonons' energy from each band edge, and α is the Fröhlich coupling. The model leaves out short-range forces, which can trap a carrier whatever its α.", "The remaining notes are on the crystal's structure and ground state.", "In our tests on compounds of Rh, Ir, Pd, Pt or Au with oxygen or a halogen, the gap in r²SCAN was typically 30 to 50% narrower than HSE06's, which may itself be too wide.", "With spin–orbit coupling a gap in r²SCAN is usually too narrow, so it needn't be nearer the real one than the gap without."], "caution": "Some of these results are doubtful; see the notes after them.", "structure": {"cell": {"a": 9.301, "c": 5.11}, "sites": [["Na", "3e", 0.3676, 0, 0], ["Na", "3f", 0.7014, 0, 0.5], ["Pt", "1a", 0, 0, 0], ["Pt", "2d", "1/3", "2/3", 0.4967], ["F", "6g", 0.095, 0.2016, 0.2086], ["F", "6g", 0.1348, 0.5849, 0.2821], ["F", "6g", 0.2208, 0.4671, 0.7107]], "relaxed_in": "r²SCAN", "starting_structure": "a calculated one from the Materials Project"}, "values": {"electron_frohlich_coupling": null, "electron_polaron_binding_meV": null, "electron_polaron_mass_m_e": null, "hole_frohlich_coupling": null, "hole_polaron_binding_meV": null, "hole_polaron_mass_m_e": null, "mean_longitudinal_polar_phonon_meV": 33}, "ground_state": {"method": "r²SCAN", "program": "dft", "energy_above_hull_meV_per_atom": 0, "magnetic_order": "none"}, "notes_on_the_results": {"notes": ["ε∞ is 2.16 and ε₀ is 4.59, and 1/ε∞ − 1/ε₀, as a mean over directions, is 0.245. The longitudinal polar modes that screen most lie between 12 and 77 meV. One mean stands for them only roughly.", "Electrons, at H: their bands are flat in some direction, so they have no mass, and the model doesn't apply.", "Holes, at A: the conductivity mass is 8.9, and α uses ⟨√m⟩² = 11. Summed over the polar modes, α is 17.08, and with a mean phonon of 34 meV the length √(ħ/2mω) is 3.2 Å. The polaron is bound by 1130 meV, and its mass is 34000. With the band's anisotropy, the coupling is taken to add to the polaron's mass as α = 21.53 would in a round band. By direction and band, the masses run from about 4.4 to 22 or more, so one mass stands for them only roughly. The polaron's binding and mass are unsure, since so strongly coupled a carrier may well trap itself and hop, which a large polaron's model doesn't describe. None of these numbers for the holes counts as a value, since in r²SCAN another valley at K, or a flat stretch of the band, lies within 0.05 eV of their edge, and the model leaves that out."]}, "run_times": {"this_property": ["r²SCAN DFPT Γ-point phonons, permittivity and Born charges with their ground state (27 atoms, 36 k-points, further k-points of its own for the field's response): 2.9 min on 16 vCPUs (Intel Xeon).", "r²SCAN single point with band energies, 4 runs (27 atoms, 36 k-points): from 7 s (bands at 18 k-points) to 21 s (bands at 71 k-points) on 16 vCPUs (AMD EPYC), summing to 56 s.", "r²SCAN single point with band energies, 2 runs (27 atoms, 36 k-points): 15 s (bands at 3 k-points) and 26 s (bands at 1 k-point) on 4 vCPUs.", "Together these used 64 vCPU-minutes."]}}